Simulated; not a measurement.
{"formula": "C13H18N2O2S", "space_group": "P-1", "property": "effective masses", "method": {"name": "r²SCAN+rVV10 without spin–orbit coupling or phonons, as the bare bands' conductivity masses, averaged over each edge's carriers at 300 K", "program": "The DFT code and BoltzTraP2 26.3.1"}, "notes": ["A carrier's mass is the harmonic mean over directions.", "The distance to the next band is the least at one k-point, among the states within 0.1 eV of the edge.", "A density-of-states mass gives the effective density of states at 300 K, and can lie under the conductivity mass where a band isn't parabolic.", "Values are capped at 50 mₑ. A heavier mass is only rough, and the interpolation's noise can make it far too light.", "Coordinates of k are in the reciprocal axes of the conventional cell.", "The remaining notes are on the crystal's structure and ground state.", "In a crystal of molecules, the gap in r²SCAN+rVV10 was typically 35 to 45% narrower than by G₀W₀ in our tests."], "structure": {"cell": {"a": 6.037, "b": 9.838, "c": 10.847, "alpha": 76.83, "beta": 81.11, "gamma": 86.76}, "sites": [["C", "2i", 0.0363, 0.0762, 0.2135], ["C", "2i", 0.0997, 0.7905, 0.8008], ["C", "2i", 0.1012, 0.2879, 0.9736], ["C", "2i", 0.1247, 0.7249, 0.9404], ["C", "2i", 0.2177, 0.1454, 0.9812], ["C", "2i", 0.2463, 0.0748, 0.1191], ["C", "2i", 0.2552, 0.4092, 0.6028], ["C", "2i", 0.3547, 0.4895, 0.6679], ["C", "2i", 0.356, 0.2824, 0.587], ["C", "2i", 0.3506, 0.684, 0.2986], ["C", "2i", 0.3491, 0.4732, 0.2043], ["C", "2i", 0.4458, 0.7646, 0.3651], ["C", "2i", 0.4493, 0.5568, 0.2804], ["H", "2i", 0.0106, 0.7184, 0.7632], ["H", "2i", 0.0808, 0.3351, 0.8745], ["H", "2i", 0.1026, 0.4447, 0.5635], ["H", "2i", 0.1188, 0.08, 0.9419], ["H", "2i", 0.2074, 0.6224, 0.9448], ["H", "2i", 0.2074, 0.3578, 0.0037], ["H", "2i", 0.167, 0.487, 0.2144], ["H", "2i", 0.235, 0.7886, 0.9749], ["H", "2i", 0.1953, 0.721, 0.2621], ["H", "2i", 0.2643, 0.8038, 0.7424], ["H", "2i", 0.2999, 0.9586, 0.6046], ["H", "2i", 0.2798, 0.5901, 0.677], ["H", "2i", 0.3099, 0.9675, 0.1275], ["H", "2i", 0.3813, 0.1559, 0.9211], ["H", "2i", 0.3721, 0.132, 0.1496], ["H", "2i", 0.3633, 0.8617, 0.3797], ["H", "2i", 0.4138, 0.508, 0.1025], ["H", "2i", 0.3902, 0.3622, 0.2331], ["O", "2i", 0.0384, 0.2521, 0.4608], ["O", "2i", 0.4119, 0.1421, 0.4065], ["N", "2i", -0.0018, 0.0335, 0.6964], ["N", "2i", 0.1709, 0.0307, 0.5982], ["S", "2i", 0.2378, 0.1809, 0.501]], "relaxed_in": "r²SCAN+rVV10", "starting_structure": "a measured one from the Crystallography Open Database"}, "values": {"electron_mass_mₑ": 4.3, "electron_masses_by_direction_mₑ": {"at 19° from [101]": 2.5, "at 19° from [10−1]": 4.5, "at 13° from the normal to the ac plane": 11}, "electron_density_of_states_mass_mₑ": 3.7, "effective_density_of_conduction_states_at_300_K_per_cm3": 1.8e+20, "conduction_bottom_at": "zone-boundary point k = (0.5, 0, 0)", "distance_to_the_next_conduction_band_eV": 0.03, "hole_mass_mₑ": 8.4, "hole_masses_by_direction_mₑ": {"at 2° from c": 4.2, "at 17° from [110]": 9.6, "at 25° from the normal to the bc plane": "over 50"}, "hole_density_of_states_mass_mₑ": 9.1, "effective_density_of_valence_states_at_300_K_per_cm3": 6.9e+20, "valence_top_at": "zone-boundary point k = (0.5, 0, 0)", "distance_to_the_next_valence_band_eV": 0.02}, "ground_state": {"method": "r²SCAN+rVV10", "program": "dft", "energy_above_hull_meV_per_atom": 195, "magnetic_order": "none"}, "notes_on_the_results": {"notes": ["Holes, whose edge lies at the zone-boundary point k = (0.5, 0, 0): 4.21 mₑ at 2° from c, 9.60 at 17° from [110] and 69 at 25° from the normal to the bc plane, with a harmonic mean of 8.43. Their density-of-states mass, with all bands and valleys, is 9.13 mₑ. At the edge's own wavevector, the next band lies 0.30 eV lower. Among the states within 0.1 eV of the edge, that vertical distance falls to about 0.02 eV.", "The remaining notes are on the crystal's structure and ground state.", "Its volume ends 6% smaller than in the measured structure from which it began. The calculation leaves out thermal and zero-point expansion."], "on_the_method": {"known_error": "We have no test on crystals of molecules or on bands as narrow as its electrons' and holes', whose masses depend strongly on the functional, and whose real carriers often hop as small polarons."}}, "run_times": {"this_property": ["r²SCAN+rVV10 single point with band energies, 6 runs (72 atoms, 16 k-points): from 13 s (bands at 1 k-point) to 2.5 min (bands at 320 k-points) on 16 vCPUs (Intel Xeon), summing to 6.2 min.", "BoltzTraP2, band interpolation and Boltzmann transport (72 atoms, 5 bands, 444 irreducible k-points): 6 s on 4 vCPUs (AMD EPYC).", "Together these used 1.7 vCPU-hours."]}}